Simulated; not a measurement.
{"formula": "Fe3NiP2", "space_group": "Pmc2_1", "property": "electric field gradients and quadrupole couplings", "method": {"name": "r²SCAN", "program": "our DFT code", "known_error": "In our tests on 74 crystals, none a known magnet or with a U, 83 quadrupole couplings lay typically 10% from the measured ones, but small ones can be far off, and in four salts with nearly degenerate d orbitals Fe's Mössbauer splittings were mostly 1.6 to 3 times too large."}, "notes": ["The gradients are for atoms at rest. Vzz is the tensor's principal value of largest size. A coupling is the size of eQVzz/h, for the isotope's tabulated quadrupole moment Q (Stone, IAEA, INDC(NDS)-0833, 2021). A site's number counts its element's sites in the structure's order.", "The gradient at Ni is less sure than the known error says. In our repeats of gradients over 0.3 × 10²¹ V/m² that passed our other checks, our DFT code's and VASP's sizes differed by over a quarter at 17 of 48 sites of Ni and 12 of 44 of Ir, against 4% of all others.", "The gradients are those of the magnetic state, whose order, uneven filling of the orbitals or slight distortion can give a site a gradient or an asymmetry that the structure's symmetry forbids. Where it makes a site's atoms differ, the largest is given. An NQR line leaves out the hyperfine field of that order, which would split it.", "The remaining notes are on the crystal's structure and ground state.", "r²SCAN puts the magnetic metals Cr, Fe and Co too low in energy beside many of their compounds, so one that has been made can seem unstable, most of all where that element is among its competing phases.", "r²SCAN can give a metal moments that are too large, or that the real one lacks, and can choose the wrong order."], "caution": "Some of these results are doubtful; see the notes after them.", "structure": {"cell": {"a": 3.522, "b": 6.442, "c": 5.785}, "sites": [["Fe", "2a", 0, 0.0872, 0], ["Fe", "2a", 0, 0.3168, 0.3803], ["Fe", "2b", 0.5, 0.1831, 0.6733], ["Ni", "2b", 0.5, 0.4162, 0.0552], ["P", "2a", 0, 0.3698, 0.7583], ["P", "2b", 0.5, 0.1309, 0.2954]], "relaxed_in": "r²SCAN", "starting_structure": "a calculated one from the Materials Project"}, "values": {"sites": {"Fe1": {"Vzz_1e21_V_per_m2": -6.56, "asymmetry": 0.43}, "Fe2": {"Vzz_1e21_V_per_m2": -1.1, "asymmetry": 0.58}, "Fe3": {"Vzz_1e21_V_per_m2": 1.97, "asymmetry": 0.74}, "Ni": {"Vzz_1e21_V_per_m2": -1.61, "asymmetry": 0.74, "Vzz_axis": "at 70° to its shortest bond (to P)", "isotope": "61Ni", "quadrupole_coupling_size_MHz": 6.29, "highest_NQR_line_MHz": 3.42}, "P1": {"Vzz_1e21_V_per_m2": -3.11, "asymmetry": 0.45}, "P2": {"Vzz_1e21_V_per_m2": -3.12, "asymmetry": 0.8}}}, "ground_state": {"method": "r²SCAN", "program": "our DFT code", "energy_above_hull_meV_per_atom": 57, "magnetic_order": "ferromagnetic", "kind_of_order_is_decided_in_this_method": false}, "notes_on_the_results": {"notes": ["By Löwdin's projections, Ni's d orbitals hold 8.87 electrons, and dxy + dx²−y² − (dxz + dyz)/2 − dz² is −0.05, with z along the axis of Vzz. These counts move charge from anions to cations, so they compare only between sites with like neighbours, and to about 0.03 electron. A positive imbalance makes Vzz more positive, but uneven p orbitals, which aren't counted, often outweigh it.", "At Fe1, Fe2, Fe3, P1 and P2, a coarser mesh of k-points may change the gradient by up to a quarter, or by 0.04 × 10²¹ V/m² where it is small.", "Where the asymmetry is near 1, Vzz's sign and axis say little.", "The remaining notes are on the crystal's structure and ground state.", "The magnetic order is undecided, since the lowest states are too close to rank with confidence."]}, "run_times": {"this_property": ["Our DFT code, r²SCAN single point with electric field gradients, 2 runs (12 atoms, spin-polarised): 82 s (660 k-points) and 2.4 min (1,440 k-points) on 16 vCPUs (AMD EPYC).", "Our DFT code, r²SCAN single point (12 atoms, 672 k-points, spin-polarised): 1.8 min on 16 vCPUs (AMD EPYC).", "Together these used 89 vCPU-minutes."]}}